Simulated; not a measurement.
{"formula": "HfRh4In3", "space_group": "I4/mmm", "property": "electric field gradients and quadrupole couplings", "method": {"name": "r²SCAN", "program": "dft", "known_error": "In our tests on 74 crystals, 83 quadrupole couplings of various elements lay typically 10% from the measured ones, and within 25% four times in five, though small ones can be far off."}, "notes": ["The gradients are for atoms at rest. Vzz is the tensor's principal value of largest size. A coupling is the size of eQVzz/h, for the isotope's tabulated quadrupole moment Q (Stone, IAEA, INDC(NDS)-0833, 2021). A site's number counts its element's sites in the structure's order.", "Spin–orbit coupling is left out, which can move the gradients at and beside Hf and In. In our tests it moved some heavy elements' by next to nothing, and Bi's in Bi₂Se₃ by over half."], "caution": "Some of these results are doubtful; see the notes after them.", "values": {"sites": {"Hf": {"Vzz_1e21_V_per_m2": -3.47, "asymmetry": 0.0, "isotope": "177Hf", "quadrupole_coupling_size_MHz": 283, "highest_NQR_line_MHz": 60.5}, "Rh": {"Vzz_1e21_V_per_m2": -1.67, "asymmetry": 0.86}, "In1": {"Vzz_1e21_V_per_m2": 1.92, "asymmetry": 0.0, "Vzz_axis": "along c", "isotope": "115In", "quadrupole_coupling_size_MHz": 35.8, "highest_NQR_line_MHz": 5.97}, "In2": {"Vzz_1e21_V_per_m2": -4.81, "asymmetry": 0.0, "Vzz_axis": "along c", "isotope": "115In", "quadrupole_coupling_size_MHz": 89.9, "highest_NQR_line_MHz": 15.0}}}, "structure": {"cell": {"a": 4.378, "c": 13.824}, "sites": [["Hf", "2a", 0, 0, 0], ["Rh", "8g", 0, 0.5, 0.1234], ["In", "2b", 0, 0, 0.5], ["In", "4e", 0, 0, 0.2506]], "relaxed_in": "r²SCAN", "starting_structure": "a calculated one from the Alexandria database"}, "ground_state": {"method": "r²SCAN", "program": "dft", "energy_above_hull_meV_per_atom": 0, "magnetic_order": "none"}, "notes_on_the_results": {"notes": ["By Löwdin's projections, In1's p orbital along the axis of Vzz holds 0.72 electrons, and the two across it 0.79 each on average; In2's p orbital along the axis of Vzz holds 0.79 electrons, and the two across it 0.70 each on average. These counts move charge from anions to cations, so they compare only between sites with like neighbours, and to about 0.03 electron. In our tests an imbalance of under 0.2 electron followed the gradient poorly.", "At Hf and Rh, a coarser mesh of k-points may change the gradient by up to a quarter, or by 0.04 × 10²¹ V/m² where it is small.", "Where the asymmetry is near 1, Vzz's sign and axis say little."]}, "run_times": {"this_property": ["r²SCAN single point with electric field gradients (8 atoms, 3,087 k-points): 17 s on 16 vCPUs (AMD EPYC).", "r²SCAN single point with electric field gradients (8 atoms, 1,728 k-points): 34 s on 4 vCPUs (AMD EPYC).", "r²SCAN single point (8 atoms, 800 k-points): 30 s on 4 vCPUs (AMD EPYC).", "Together these used 8.8 vCPU-minutes."]}}